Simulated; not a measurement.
{"step": "Si• + H₂ → Si–H + H", "site": "a dangling bond on Si, backed by two Si and one O", "place": "0.7 Å into the Si₀.₇₅Ge₀.₂₅ from interface 2, strained Si₀.₇₅Ge₀.₂₅(001) under SiO₂", "stack": "SiO₂ on strained Si₀.₇₅Ge₀.₂₅(001)", "series": ["a molecule that passivates one dangling bond and frees an H atom (at H111, a dangling bond on Si, backed by two Si and one O) in a stack of SiO₂ on strained Si₀.₇₅Ge₀.₂₅(001), by the molecule", "the step X• + H₂ → X–H + H (X is the site's own atom), at the dangling bonds in a stack of SiO₂ on strained Si₀.₇₅Ge₀.₂₅(001)", "X• + H₂ → X–H + H (X is the site's own atom), at the dangling bond that H111 leaves in a stack of SiO₂ on Si(001) (model 3), and in stacks of the same bonding, by the channel's share of Ge"], "model": "The clean cell has 208 atoms and is 10.9 × 10.9 Å in the plane. It repeats 18 Å of Si₀.₇₅Ge₀.₂₅ and 12 Å of amorphous SiO₂, with no vacuum. In the plane the Si₀.₇₅Ge₀.₂₅ has r²SCAN's lattice constant of Si (a = 5.444 Å). The alloy is ordered, but its atoms that bond to the film's anions are all Si, and so are those that bear H. Its band edges are those of a 16-atom cell of another order, which in r²SCAN lay within 0.06 eV (about 10% of the gap) of the mean of six random 64-atom ones. The film is one small, fully bonded network of about 2.2 g/cm³, which stands in for the glass. The channel's atoms with one, two and three bonds to O number 2, 5 and 2 at interface 1, and 2, 5 and 0 at interface 2. The cell has the bonds of a model of SiO₂ on Si(001). That is one of 48 networks that were annealed by switching bonds under a model of springs, with six H atoms on chosen sorts of site. The learned potential PET-MAD relaxed the lowest, and r²SCAN chose among eight for a low energy, a clean gap, a small field in the channel and a usual density. The cell was aged until 47 anneals and pushes with PET-MAD proposed nothing that r²SCAN put 0.01 eV lower. r²SCAN then relaxed its atoms and its period. A real interface has many local structures, and this is only one. The disorder of so small a cell leaves a built-in field of about 0.5 V/nm in the film, in HSE06, which shifts its levels with depth. The alloy's order has two planes of pure Si and two of half Ge in turn, which a trend with depth will follow. The three planes beside interface 2 have no Ge.", "method": "Plane-wave PAW DFT in our DFT code, with waves that fade out about a cutoff of 510 eV and end at 561, the one k-point (¼, ¼, ¼) and 0.01 eV of Gaussian smearing. A model of springs sketched routes for this step, with its possible partners and the sides from which they meet. A learned potential followed those, and proposed 2 routes. The meta-GGA r²SCAN took a single point at each one's top, and relaxed the ends of each, with all atoms free in a fixed lattice. It ran a climbing-image nudged elastic band of five inner images on 1 of them. The screened hybrid HSE06 then relaxed that route's ends and band again. The values in the double range-separated hybrid HISS and the long-range corrected hybrid LC-ωPBE are single points on HSE06's structures. The values in r²SCAN+rVV10 and the GGA RPBE are single points on r²SCAN's structures. The periodic images of each stage's fitted dipole are removed by this study's own model of layered dielectrics. Every functional's start, top and end were solved with a search for lower electronic states. This is one step at one site of one model, and another mechanism can be lower. The energies have no vibrations, tunnelling or temperature.", "known_errors": "Against 10 measured activation energies of H₂'s reaction with dangling bonds and of the H's loss, with zero-point terms, HSE06 was 0.35 eV off on average (16% of their size). That missed our marks, but beat predicting no change between like cases. The others' mean misses were: HISS 0.36 eV (17%), r²SCAN 0.39 eV (18%). At the Si and Ge of a channel, its barriers counted from H₂ in the gas were on average 0.33 eV too low (21%), and its energies to free an H atom 0.48 eV too high (18%). Some of the measured barriers count from H₂ dissolved in the oxide, which could move that first error by 0.1 eV (6%) either way. Those are all in Si, SiGe, SiC or SiO₂, and no other material's, passivant's or step's energy was checked. In 162 cases drawn at random, a wider search from another seed found a top over 0.1 eV lower in r²SCAN for 11, by up to 1.05 eV (65% of its barrier). In 124 cases, VASP's r²SCAN barrier on the same structures differed by 0.01 eV on average (0.9%). A site alone was relaxed once from the clean stack's structure, with no search for lower forms. ", "notes": ["In HSE06 and r²SCAN the H that is given off ends bonded to Si12, and not as a free atom."], "conventions": "The reaction energy is the end's less the start's. Each is this route's own local minimum, with the reactants or the products side by side, and their lowest form can lie well under it. Atoms keep their numbers in the clean stack, but for added ones and the site's own H, which follow those, and z runs across the layers. Each near atom is given in one periodic image, so a bond may cross the cell's edge. An IAO charge is an atom's charge in our DFT code's intrinsic atomic orbitals.", "bonds_in_HSE06": {"broken": ["Si12–Si20", "H209–H210"], "formed": ["Si1–H209", "Si12–H210"]}, "barrier_eV": {"HSE06": 0.47, "HISS": 0.62, "LC-ωPBE": 0.76, "r²SCAN": 0.42, "r²SCAN+rVV10": 0.43, "RPBE": 0.36}, "reverse_barrier_eV": {"HSE06": 0.48, "HISS": 0.61, "LC-ωPBE": 0.72, "r²SCAN": 0.47, "r²SCAN+rVV10": 0.47, "RPBE": 0.41}, "reaction_energy_eV": {"HSE06": -0.01, "HISS": 0.01, "LC-ωPBE": 0.04, "r²SCAN": -0.05, "r²SCAN+rVV10": -0.04, "RPBE": -0.05}, "eV over the neutral dangling bond alone and H₂ in the gas": {"start": {"HSE06": 0.59, "HISS": 0.56, "LC-ωPBE": 0.57, "r²SCAN": 0.52, "r²SCAN+rVV10": 0.42, "RPBE": 0.86}, "top": {"HSE06": 1.06, "HISS": 1.18, "LC-ωPBE": 1.33, "r²SCAN": 0.95, "r²SCAN+rVV10": 0.85, "RPBE": 1.21}, "end": {"HSE06": 0.58, "HISS": 0.57, "LC-ωPBE": 0.61, "r²SCAN": 0.47, "r²SCAN+rVV10": 0.38, "RPBE": 0.8}}, "eV over the neutral passivated site alone and a free H atom": {"start": {"HSE06": -0.61, "HISS": -0.57, "LC-ωPBE": -0.52, "r²SCAN": -0.78, "r²SCAN+rVV10": -0.85, "RPBE": -0.58}, "top": {"HSE06": -0.14, "HISS": 0.05, "LC-ωPBE": 0.24, "r²SCAN": -0.36, "r²SCAN+rVV10": -0.42, "RPBE": -0.23}, "end": {"HSE06": -0.62, "HISS": -0.56, "LC-ωPBE": -0.48, "r²SCAN": -0.83, "r²SCAN+rVV10": -0.89, "RPBE": -0.64}}, "reaction_energy_between_the_separated_parts_eV": {"HSE06": 1.2, "HISS": 1.13, "LC-ωPBE": 1.09, "r²SCAN": 1.31, "r²SCAN+rVV10": 1.27, "RPBE": 1.44}, "agreement_of_the_functionals": {"spread_of_the_barrier": "0.40 eV, or 85% of HSE06's barrier", "all_give_the_reaction_energy_one_sign": false}, "paths": {"HSE06": {"distance_along_it_angstrom": [0.0, 0.48, 0.96, 1.55, 2.09, 2.57, 3.06], "uncorrected_energy_eV": [0.0, 0.03, 0.16, 0.47, 0.13, 0.02, -0.01], "lengths_angstrom": {"Si1–H209": [2.51, 2.32, 2.09, 1.64, 1.47, 1.46, 1.46], "Si12–Si20": [2.39, 2.39, 2.4, 2.51, 2.67, 2.74, 2.93], "Si12–H210": [2.49, 2.44, 2.32, 1.91, 1.56, 1.55, 1.53], "H209–H210": [0.75, 0.76, 0.77, 1.08, 1.76, 2.1, 2.29]}}, "r²SCAN": {"distance_along_it_angstrom": [0.0, 0.06, 0.94, 1.53, 2.04, 2.22, 3.01], "uncorrected_energy_eV": [0.0, 0.0, 0.15, 0.42, 0.11, 0.05, -0.05], "lengths_angstrom": {"Si1–H209": [2.52, 2.49, 2.09, 1.66, 1.47, 1.47, 1.46], "Si12–Si20": [2.39, 2.39, 2.41, 2.53, 2.66, 2.69, 2.81], "Si12–H210": [2.54, 2.55, 2.34, 1.91, 1.57, 1.56, 1.55], "H209–H210": [0.75, 0.75, 0.78, 1.06, 1.73, 1.89, 2.34]}}}, "hydrogen's_vibrations_in_r²SCAN": {"moving_atoms_with_all_others_held": ["H209", "H210"], "harmonic_modes_per_cm": {"start": [298, 368, 454, 501, 701, 4220], "top": ["1061i", 651, 693, 831, 953, 1316], "end": [513, 599, 650, 780, 1830, 2307], "H₂ in the gas": [4437]}, "zero_point_energy_to_add_eV": {"barrier": {"H": -0.13, "D": -0.092}, "top_over_H₂_in_the_gas": {"H": 0.0, "D": 0.0}, "reverse_barrier": {"H": -0.139, "D": -0.098}, "reaction_energy": {"H": 0.009, "D": 0.006}}}, "rates": {"about": "Estimates as (kT/h) exp(−barrier/kT), with any zero-point term above, and with no entropy or tunnelling. They are for atoms that already lie as at that end, so the supply of a reactant isn't in them. A barrier under 0.15 eV has none, nor has a path with no top between its ends, or an end that is held or that lies over a dip. The isotope ratio is from the harmonic partition functions of the modes above. An error of 0.1 eV is a factor of 18 at 125 °C, and of 6 at 400 °C.", "forward at 125 °C": {"log10_per_second": {"HSE06": 8.6, "HISS": 6.7, "LC-ωPBE": 4.9, "r²SCAN": 9.2, "r²SCAN+rVV10": 9.1, "RPBE": 10.0}, "spread_in_decades": 5.1, "rate_over_that_with_D_for_every_moving_H": 4.7}, "forward at 400 °C": {"log10_per_second": {"HSE06": 10.6, "HISS": 9.5, "LC-ωPBE": 8.4, "r²SCAN": 11.0, "r²SCAN+rVV10": 10.9, "RPBE": 11.4}, "spread_in_decades": 3.0, "rate_over_that_with_D_for_every_moving_H": 2.9}, "reverse at 125 °C": {"log10_per_second": {"HSE06": 8.6, "HISS": 7.0, "LC-ωPBE": 5.6, "r²SCAN": 8.7, "r²SCAN+rVV10": 8.7, "RPBE": 9.5}, "spread_in_decades": 3.9, "rate_over_that_with_D_for_every_moving_H": 3.6}, "reverse at 400 °C": {"log10_per_second": {"HSE06": 10.6, "HISS": 9.6, "LC-ωPBE": 8.8, "r²SCAN": 10.7, "r²SCAN+rVV10": 10.7, "RPBE": 11.1}, "spread_in_decades": 2.3, "rate_over_that_with_D_for_every_moving_H": 2.2}}, "electrons_in_HSE06": {"gap of Si₀.₇₅Ge₀.₂₅, eV": 0.91, "start": {"iao_charges": {"H209": 0.03, "H210": -0.03, "Si1": 0.54}, "hirshfeld_spins": {"Si1": 0.5}, "localised orbitals over the valence edge of Si₀.₇₅Ge₀.₂₅": [{"eV": -0.11, "spin": "up", "filling": 1.0, "largest_shares": {"Si1": 0.36, "Si9": 0.07, "Si10": 0.07, "O154": 0.06}}]}, "top": {"iao_charges": {"H209": -0.07, "H210": -0.04, "Si1": 0.68}, "hirshfeld_spins": {"Si1": 0.17, "H210": 0.17, "Si20": 0.1, "Si12": 0.08}, "localised orbitals over the valence edge of Si₀.₇₅Ge₀.₂₅": [{"eV": -0.11, "spin": "up", "filling": 1.0, "largest_shares": {"H210": 0.15, "Si20": 0.1, "Si1": 0.09, "H209": 0.07}}, {"eV": 0.91, "spin": "down", "filling": 0.0, "largest_shares": {"H210": 0.17, "Si1": 0.09, "Si20": 0.08, "H209": 0.07}}]}, "end": {"iao_charges": {"H209": -0.11, "H210": -0.09, "Si1": 0.7}, "hirshfeld_spins": {"Si20": 0.35, "H210": 0.08, "Si12": 0.08}, "localised orbitals over the valence edge of Si₀.₇₅Ge₀.₂₅": [{"eV": 0.51, "spin": "down", "filling": 0.0, "largest_shares": {"Si20": 0.3, "H210": 0.09, "Si12": 0.07}}]}}, "ends_in_HSE06": {"start": [{"atom": "H209", "bonds_angstrom": {"H210": 0.749}}, {"atom": "H210", "bonds_angstrom": {"H209": 0.749}}, {"atom": "Si1", "bonds_angstrom": {"O154": 1.632, "Si10": 2.318, "Si9": 2.329}, "bond_angles_degrees": [110.2, 111.5, 117.2]}], "end": [{"atom": "H209", "bonds_angstrom": {"Si1": 1.463}}, {"atom": "H210", "bonds_angstrom": {"Si12": 1.53}}, {"atom": "Si1", "bonds_angstrom": {"H209": 1.463, "O154": 1.638, "Si9": 2.337, "Si10": 2.343}, "bond_angles_degrees": [105.5, 106.2, 106.4, 108.4, 115.2, 115.5]}]}, "near_atoms_in_HSE06_angstrom": {"start": {"H210": [-0.19, 0.4, -0.69], "H209": [-0.37, -0.32, -0.68], "Si12": [0.83, 1.49, 1.3], "Si2": [2.41, 0.16, 0.1], "O187": [1.89, -1.04, -0.92], "Si1": [-0.6, -2.66, 0.2], "O156": [-2.7, 0.39, -1.07], "Si17": [-0.5, 0.13, 2.74], "Si9": [-1.94, -1.31, 1.54], "Si3": [-0.37, 3.14, 0.04], "Si139": [-2.06, 1.47, -2.07], "O160": [-1.22, 2.61, -1.28], "O207": [-1.04, 0.75, -3.09], "Si6": [-3.5, -0.16, 0.24], "Si133": [1.96, -1.29, -2.51], "O178": [0.46, -1.43, -3.12], "O175": [3.22, 1.22, -0.87], "O154": [-1.36, -3.58, -0.93], "Si142": [-0.56, -0.51, -3.96], "Si10": [0.83, -3.97, 1.46], "Si20": [2.21, 2.84, 2.7], "Si129": [-2.35, -4.14, -2.06]}, "top, those over 0.1 Å from the start": {"H210": [0.0, 0.0, 0.0], "H209": [-0.16, -1.04, -0.23], "Si12": [0.73, 1.34, 1.15], "O187": [1.99, -1.09, -0.98], "Si1": [-0.68, -2.53, 0.23], "O156": [-2.57, 0.36, -0.97], "Si9": [-2.06, -1.34, 1.66], "O207": [-0.95, 0.68, -2.98], "Si133": [2.04, -1.32, -2.58], "O178": [0.55, -1.48, -3.18], "O154": [-1.3, -3.4, -1.0], "Si20": [2.14, 2.8, 2.63]}, "end, those over 0.1 Å from the start": {"H210": [-0.27, 0.42, -0.06], "H209": [-0.12, -1.73, -0.82], "Si12": [0.55, 1.22, 0.96], "O187": [1.99, -1.07, -0.99], "Si1": [-0.72, -2.66, 0.14], "O156": [-2.63, 0.43, -0.99], "O160": [-1.24, 2.71, -1.34], "O207": [-0.92, 0.67, -2.95], "Si133": [2.06, -1.31, -2.59], "O178": [0.58, -1.47, -3.22], "O154": [-1.58, -3.75, -0.74], "Si129": [-2.42, -4.22, -2.03]}}, "run_times": ["r²SCAN relaxation in our DFT code (208 atoms): 37 s on 16 vCPUs (AMD EPYC).", "r²SCAN single point with a search for lower states in our DFT code, 5 runs (207 to 209 atoms): 97 to 148 s each on 16 vCPUs (AMD EPYC).", "sketches of the reaction's routes from a model of springs: 2 s on 2 vCPUs (AMD EPYC).", "searches for saddles and their ends with a learned potential, and not DFT (209 atoms): 23 s on one shared H100.", "r²SCAN single point in our DFT code, 2 runs (209 atoms): 50 to 51 s each on 16 vCPUs (AMD EPYC).", "r²SCAN relaxation of a reaction's end in our DFT code, 5 runs (207 to 209 atoms): 118 to 210 s each on 16 vCPUs (AMD EPYC).", "r²SCAN elastic band in our DFT code (209 atoms): 1,040 s on 16 vCPUs (AMD EPYC).", "HSE06 relaxation in our DFT code (208 atoms): 221 s on 16 vCPUs (AMD EPYC).", "HSE06 single point with a search for lower states in our DFT code (208 atoms): 34 s on one H100.", "HSE06 relaxation of a reaction's end in our DFT code (209 atoms): 332 s on 16 vCPUs (AMD EPYC).", "HSE06 relaxation of a reaction's end in our DFT code, 2 runs (207 to 209 atoms): 17 to 29 s each on one H200.", "HSE06 elastic band in our DFT code (209 atoms): 150 s on one H200.", "HSE06 single point with a search for lower states in our DFT code, 4 runs (207 to 209 atoms): 28 to 45 s each on one H200.", "HISS single point with a search for lower states in our DFT code, 5 runs (207 to 209 atoms): 46 to 66 s each on one H200.", "RPBE single point with a search for lower states in our DFT code, 5 runs (207 to 209 atoms): 51 to 91 s each on 16 vCPUs (AMD EPYC).", "r²SCAN+rVV10 single point with a search for lower states in our DFT code, 5 runs (207 to 209 atoms): 75 to 155 s each on 16 vCPUs (AMD EPYC).", "LC-ωPBE single point with a search for lower states in our DFT code, 5 runs (207 to 209 atoms): 61 to 85 s each on one H200.", "r²SCAN displacements of hydrogen in our DFT code, 3 runs (209 atoms): 351 to 369 s each on 16 vCPUs (AMD EPYC)."]}